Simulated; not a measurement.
{"formula": "Mg4Pd2Zn3", "space_group": "P-3m1", "property": "electric field gradients and quadrupole couplings", "method": {"name": "r²SCAN", "program": "our DFT code", "known_error": "In our tests on 74 crystals, 83 quadrupole couplings of various elements lay typically 10% from the measured ones, and within 25% four times in five, though small ones can be far off."}, "notes": ["The gradients are for atoms at rest. Vzz is the tensor's principal value of largest size. A coupling is the size of eQVzz/h, for the isotope's tabulated quadrupole moment Q (Stone, IAEA, INDC(NDS)-0833, 2021). A site's number counts its element's sites in the structure's order.", "The gradient at Pd is what is left of large parts that cancel. In our repeats of gradients over 0.3 × 10²¹ V/m² that passed our other checks, our DFT code's and VASP's sizes differed by over a quarter at 3 of 36 sites of Pd and 12 of 55 of Pt."], "caution": "Some of these results are doubtful; see the notes after them.", "structure": {"cell": {"a": 4.464, "c": 8.434}, "sites": [["Mg", "2c", 0, 0, 0.3238], ["Mg", "2d", "1/3", "2/3", 0.1119], ["Pd", "2d", "1/3", "2/3", 0.778], ["Zn", "1a", 0, 0, 0], ["Zn", "2d", "1/3", "2/3", 0.4666]], "relaxed_in": "r²SCAN", "starting_structure": "a calculated one from the Alexandria database"}, "values": {"sites": {"Mg1": {"Vzz_1e21_V_per_m2": 0.46, "asymmetry": 0.0, "isotope": "25Mg", "quadrupole_coupling_size_MHz": 2.19, "highest_NQR_line_MHz": 0.658}, "Mg2": {"Vzz_1e21_V_per_m2": 0.2, "asymmetry": 0.0, "isotope": "25Mg", "quadrupole_coupling_size_MHz": 0.986, "highest_NQR_line_MHz": 0.296}, "Pd": {"Vzz_1e21_V_per_m2": -3.63, "asymmetry": 0.0, "isotope": "105Pd", "quadrupole_coupling_size_MHz": 57.9, "highest_NQR_line_MHz": 17.4}, "Zn1": {"Vzz_1e21_V_per_m2": -1.04, "asymmetry": 0.0, "Vzz_axis": "along c (towards a neighbouring Mg)", "isotope": "67Zn", "quadrupole_coupling_size_MHz": 3.07, "highest_NQR_line_MHz": 0.92}, "Zn2": {"Vzz_1e21_V_per_m2": -1.04, "asymmetry": 0.0, "Vzz_axis": "along c (towards a neighbouring Pd)", "isotope": "67Zn", "quadrupole_coupling_size_MHz": 3.07, "highest_NQR_line_MHz": 0.92}}}, "ground_state": {"method": "r²SCAN", "program": "our DFT code", "energy_above_hull_meV_per_atom": 79, "magnetic_order": "none"}, "notes_on_the_results": {"notes": ["At Mg1, Mg2 and Pd, a coarser mesh of k-points may change the gradient by up to a quarter, or by 0.04 × 10²¹ V/m² where it is small."]}, "run_times": {"this_property": ["Our DFT code, r²SCAN single point with electric field gradients, 2 runs (9 atoms): 9 s (1,568 k-points) and 16 s (3,087 k-points) on 16 vCPUs (AMD EPYC)."]}}